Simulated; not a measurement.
{"subject": "Segregation of Cl in place of Ru to the coincidence interface of RuAl(110) with Si-terminated 3C-SiC(111)", "series": ["Guests in place of Ru at the coincidence interface of RuAl(110) with Si-terminated 3C-SiC(111), in which the guest changes", "Cl in place of Ru at the interfaces of RuAl (CsCl type), in which the other material or the faces that meet changes"], "method": "Plane-wave PAW r²SCAN, at a cutoff of 450 eV, with no spin–orbit coupling, zero-point energy or entropy. The periodic cell has 316 sites and one guest for every 1.64 nm² of the interface, 12.3 Å from its images. Its size is fixed, and its second interface, whose atoms are held, is 12.6 Å away across the RuAl. The learned potential PET-MAD proposed forms at the interface from 104 starts. r²SCAN relaxed 12 of those forms, mostly the likeliest to be lowest. The perfect crystal, in a cell of 128 sites, was searched likewise. Throughout, the perfect crystal included, the guest replaces one Ru atom. It may prefer another sort of site, which isn't compared here. A guest beside a vacancy wasn't tried, and a large one may lie lower there. Nor was it tried on the sites of the SiC or inside that, where it may lie lower. Relaxations ran to 0.015 eV/Å, looser than the program's default, on 3 k-points with a Gaussian smearing of 0.25 eV. Each energy is a single point on 15 k-points, at a smearing of 0.15 eV, with a search for lower electronic states, extrapolated to no smearing. In those the program solves a few k-points and interpolates to the rest, which isn't its default, and the search's trials take a coarser mesh. The other cells' meshes are about as dense. The other methods are such single points on r²SCAN's lowest structures, scaled to their own volume of RuAl: PBEsol (390 eV, lengths × 0.9975) and RPBE (390 eV, lengths × 1.0131). Neighbours are an element's atoms up to 1.25 times as far as its nearest. A segregation energy is a form's energy less that of the guest's lowest form in the perfect crystal, so a negative one means that the interface binds it. Whether the guest would dissolve or precipitate isn't tested.", "known_errors": "In our tests on 6 cases at interfaces, twice the area moved the lowest segregation energy by 0.04 eV on average (8% of the mean size, and at most 0.11 eV), and the change in the work of separation by 0.07 eV on average (8% of the mean size, and at most 0.18 eV). Harder searches on other potentials found a form over 0.05 eV lower, in the bulk or at the interface, in none of 20 random cases, and on the faces in 4 of 20. None of those tests had a compound wire or SiO2. ", "lab_check": "Too few measurements could be compared to pass or fail our segregation energies at interfaces. Against the only one, a loosely measured enthalpy at Al's interface with Al₂O₃, r²SCAN bound the guest too weakly, by 57% of the measured size.", "clean_interface": {"method": "r²SCAN", "surface_cells_of_wire_and_partner": [13, 20], "angle_between_their_shortest_lattice_vectors_deg": 16.1, "wire_strain_percent": 0, "partner_principal_strains_percent": [0.8, -1.3], "wire_thickness_A": 12.6, "partner_thickness_A": 10.4, "wire_atoms_in_a_full_layer": 26, "wire_atoms_added_at_the_interface": 0, "wires_outer_layers": [{"atoms": 26, "spacing_from_the_partners_first_layer_A": 2.27}], "pairs_across_the_interface": {"Al-C": {"shortest_A": 3.01}, "Al-Si": {"shortest_A": 2.57, "within_2.78_A": {"pairs_per_nm2": 5.5, "mean_A": 2.66}}, "Ru-C": {"shortest_A": 2.39, "within_2.66_A": {"pairs_per_nm2": 2.4, "mean_A": 2.45}}, "Ru-Si": {"shortest_A": 2.36, "within_3.08_A": {"pairs_per_nm2": 14.7, "mean_A": 2.55}}}, "work_of_separation_J_m2": 3.78, "work_of_parting_one_layer_within_the_wire_J_m2": 4.19, "found_by": "learned potentials' searches over translations and the number of the wire's formula units, with the lowest forms relaxed in r²SCAN. The orientation and termination were chosen, and the interface was kept sharp."}, "doubts": ["Some of these results are doubtful; see the notes after them."], "in_the_perfect_crystal": [{"form": "in place of Ru", "r²SCAN": {"site_without_the_guest": {"neighbours": "8 Al at a mean 2.58 Å and 6 Ru at a mean 2.98 Å", "Voronoi_volume_A3": 13.3}, "guest_off_that_site_A": 0.55, "guest_to_neighbours_A": {"Al": [2.36, 2.66, 2.66, 2.68, 2.94], "Ru": [2.63, 2.65, 2.65]}, "guest_Voronoi_volume_A3": 14.9, "largest_move_of_the_host_A": 0.32, "guest_Bader_charge_e": -0.89, "guest_Hirshfeld_moment_muB": 0.0}, "PBEsol": {"guest_Hirshfeld_moment_muB": 0.0}, "RPBE": {"guest_Hirshfeld_moment_muB": 0.0}}], "at_the_interface": [{"form": "in place of Ru, 0.6 Å from the plane", "such_places_per_nm2": 0.61, "r²SCAN": {"site_without_the_guest": {"neighbours": "1 Si at a mean 2.36 Å, 6 Al at a mean 2.60 Å, 4 Ru at a mean 2.96 Å and 3 C at a mean 3.51 Å", "Voronoi_volume_A3": 14.1}, "guest_off_that_site_A": 0.88, "guest_to_neighbours_A": {"Si": [2.12], "Ru": [2.41], "Al": [2.47, 2.71, 2.93, 3.05]}, "guest_Voronoi_volume_A3": 16.7, "largest_move_of_the_host_A": 0.39, "guest_Bader_charge_e": -0.96, "guest_Hirshfeld_moment_muB": 0.0, "segregation_energy_eV": -1.89}, "PBEsol": {"guest_Hirshfeld_moment_muB": 0.0}, "RPBE": {"guest_Hirshfeld_moment_muB": 0.0}}, {"form": "in place of Ru, 0.7 Å from the plane", "such_places_per_nm2": 0.61, "r²SCAN": {"site_without_the_guest": {"neighbours": "1 Si at a mean 2.37 Å, 6 Al at a mean 2.56 Å and 4 Ru at a mean 2.98 Å", "Voronoi_volume_A3": 13.8}, "guest_off_that_site_A": 0.77, "guest_to_neighbours_A": {"Si": [2.15], "Al": [2.4, 2.78, 2.94, 2.96], "Ru": [2.46], "C": [2.95, 3.04, 3.26]}, "guest_Voronoi_volume_A3": 16.4, "largest_move_of_the_host_A": 0.39, "guest_Bader_charge_e": -0.98, "guest_Hirshfeld_moment_muB": 0.0, "segregation_energy_eV": -1.86}}, {"form": "in place of Ru, 0.6 Å from the plane", "such_places_per_nm2": 0.61, "r²SCAN": {"site_without_the_guest": {"neighbours": "1 Si at a mean 2.45 Å, 6 Al at a mean 2.60 Å, 4 Ru at a mean 2.97 Å and 4 C at a mean 3.67 Å", "Voronoi_volume_A3": 14.2}, "guest_off_that_site_A": 0.85, "guest_to_neighbours_A": {"Si": [2.15], "Al": [2.38, 2.81, 2.88], "Ru": [2.45], "C": [2.91, 3.09, 3.23]}, "guest_Voronoi_volume_A3": 16.6, "largest_move_of_the_host_A": 0.39, "guest_Bader_charge_e": -0.98, "guest_Hirshfeld_moment_muB": 0.0, "segregation_energy_eV": -1.82}}, {"form": "in place of Ru, 0.6 Å from the plane", "such_places_per_nm2": 0.61, "r²SCAN": {"site_without_the_guest": {"neighbours": "1 Si at a mean 2.39 Å, 6 Al at a mean 2.58 Å, 4 Ru at a mean 2.96 Å and 3 C at a mean 3.54 Å", "Voronoi_volume_A3": 14.1}, "guest_off_that_site_A": 0.79, "guest_to_neighbours_A": {"Si": [2.14], "Ru": [2.44], "Al": [2.45, 2.87, 2.89, 3.0]}, "guest_Voronoi_volume_A3": 16.6, "largest_move_of_the_host_A": 0.37, "guest_Bader_charge_e": -0.94, "guest_Hirshfeld_moment_muB": 0.0, "segregation_energy_eV": -1.81}}, {"form": "in place of Ru, 0.6 Å from the plane", "such_places_per_nm2": 0.61, "r²SCAN": {"site_without_the_guest": {"neighbours": "1 Si at a mean 2.40 Å, 6 Al at a mean 2.58 Å, 4 Ru at a mean 3.03 Å and 4 C at a mean 3.63 Å", "Voronoi_volume_A3": 14.1}, "guest_off_that_site_A": 0.9, "guest_to_neighbours_A": {"Si": [2.13], "Al": [2.37, 2.85, 2.92, 2.96], "Ru": [2.41], "C": [2.89, 3.12, 3.16]}, "guest_Voronoi_volume_A3": 16.5, "largest_move_of_the_host_A": 0.44, "guest_Bader_charge_e": -0.96, "guest_Hirshfeld_moment_muB": 0.0, "segregation_energy_eV": -1.79}}, {"form": "in place of Ru, 0.6 Å from the plane", "such_places_per_nm2": 0.61, "r²SCAN": {"site_without_the_guest": {"neighbours": "2 Si at a mean 2.72 Å, 6 Al at a mean 2.61 Å, 4 Ru at a mean 2.98 Å and 2 C at a mean 3.33 Å", "Voronoi_volume_A3": 14.2}, "guest_off_that_site_A": 0.99, "guest_to_neighbours_A": {"Si": [2.13], "Al": [2.24, 2.8], "Ru": [2.4], "C": [2.86, 3.09, 3.17]}, "guest_Voronoi_volume_A3": 16.3, "largest_move_of_the_host_A": 0.41, "guest_Bader_charge_e": -1.01, "guest_Hirshfeld_moment_muB": 0.0, "segregation_energy_eV": -1.6}}, {"form": "in place of Ru, 0.7 Å from the plane (the roomiest site)", "such_places_per_nm2": 0.61, "r²SCAN": {"site_without_the_guest": {"neighbours": "1 C at a mean 2.39 Å, 3 Si at a mean 2.58 Å, 6 Al at a mean 2.77 Å and 4 Ru at a mean 3.22 Å", "Voronoi_volume_A3": 14.6}, "guest_off_that_site_A": 0.99, "guest_to_neighbours_A": {"Si": [2.21], "Al": [2.29, 2.84], "Ru": [2.49], "C": [2.9, 3.0, 3.5]}, "guest_Voronoi_volume_A3": 16.3, "largest_move_of_the_host_A": 0.59, "guest_Bader_charge_e": -0.98, "guest_Hirshfeld_moment_muB": 0.0, "segregation_energy_eV": -1.11}}, {"form": "in place of Ru, 3.3 Å from the plane (the tightest site)", "such_places_per_nm2": 0.61, "r²SCAN": {"site_without_the_guest": {"neighbours": "8 Al at a mean 2.55 Å and 6 Ru at a mean 3.00 Å", "Voronoi_volume_A3": 12.9}, "guest_off_that_site_A": 0.55, "guest_to_neighbours_A": {"Al": [2.31, 2.6, 2.69, 2.71, 2.84], "Ru": [2.56, 2.59, 2.66]}, "guest_Voronoi_volume_A3": 14.4, "largest_move_of_the_host_A": 0.31, "guest_Bader_charge_e": -0.92, "guest_Hirshfeld_moment_muB": 0.0, "segregation_energy_eV": 0.15}}], "lowest_form": {"segregation_energy_eV": {"r²SCAN": -1.89, "PBEsol": -1.67, "RPBE": -1.76}, "agreement": "The methods agree on the sign. In r²SCAN, PBEsol and RPBE the interface binds the guest. They span 0.22 eV, or 12% of the largest."}, "cohesion": {"method": "The cell is parted between its two materials by 13 Å of vacuum, with a dipole correction, and relaxed. The change in the work of separation is the guest's energy on the faces less that in its lowest form at the interface (Rice and Wang's measure), so a positive one strengthens it and a negative one embrittles it. This is ideal brittle parting, with no plasticity, and it matters only as far as the guest gathers there. r²SCAN relaxed 3 of the potential's forms on the faces. The two materials stay joined at the cell's second interface.", "lab_check": "This sort missed its lab check, of the sign of a guest's effect on adhesion. With the guest in the lowest form that counted on either face, r²SCAN (in some cases r²SCAN+rVV10) had the right sign in 12 of 13 cases where it lowers a measured adhesion, and in 6 of 11 where it raises one (3 of 11 before we found values on oxides' faces unsound, and stopped counting them). With the guest kept on the wire's face those were 9 of 13 and 9 of 11. Most of the measurements are loose, and a bare face can be far more reactive than a real one.", "doubts": ["Some of these results are doubtful; see the notes after them."], "with_the_guest_on_the_face_of_the_wire": {"form": "1.8 Å beyond the outermost plane of the face of RuAl, with one Ru site left empty 2.5 Å away", "r²SCAN": {"site_without_the_guest": {"neighbours": "6 Al at a mean 2.58 Å and 4 Ru at a mean 2.99 Å"}, "guest_off_that_site_A": 2.53, "guest_to_neighbours_A": {"Al": [2.28], "Ru": [2.45]}, "largest_move_of_the_host_A": 0.14, "guest_Bader_charge_e": -0.75, "guest_Hirshfeld_moment_muB": 0.01, "change_in_work_function_eV": 0.05, "segregation_energy_eV": -4.69}, "PBEsol": {"guest_Hirshfeld_moment_muB": 0.0}, "RPBE": {"guest_Hirshfeld_moment_muB": 0.0}, "change_in_work_of_separation_eV_per_guest": {"r²SCAN": -2.8, "PBEsol": -2.74, "RPBE": -2.76}, "at_this_coverage": {"r²SCAN": {"J_m2": -0.27, "percent_of_the_clean_work": -7.3}}, "agreement": "The methods agree on the sign. In r²SCAN, PBEsol and RPBE it lowers the work of this parting, which isn't the easiest. They span 0.06 eV, or 2% of the largest."}, "with_the_guest_on_the_face_of_the_other_material": {"form": "2.0 Å beyond the outermost plane of the face of SiC, with one Ru site left empty on the other face", "r²SCAN": {"site_without_the_guest": {"neighbours": "6 Al at a mean 2.58 Å and 4 Ru at a mean 2.99 Å"}, "guest_to_neighbours_A": {"Si": [2.08]}, "largest_move_of_the_host_A": 0.1, "guest_Bader_charge_e": -0.8, "guest_Hirshfeld_moment_muB": 0.09, "change_in_work_function_eV": 0.06, "segregation_energy_eV": -5.45}, "PBEsol": {"guest_Hirshfeld_moment_muB": 0.1}, "RPBE": {"guest_Hirshfeld_moment_muB": 0.09}, "change_in_work_of_separation_eV_per_guest": {"r²SCAN": -3.56, "PBEsol": -3.51, "RPBE": -3.57}, "at_this_coverage": {"r²SCAN": {"J_m2": -0.35, "percent_of_the_clean_work": -9.2}}, "agreement": "The methods agree on the sign. In r²SCAN, PBEsol and RPBE it lowers the work of separation of the interface. They span 0.06 eV, or 2% of the largest."}, "notes_on_the_results": {"doubts": ["In r²SCAN, PBEsol and RPBE, on the faces, the cell without the guest is magnetic, and the guest can change its moments."]}}, "structure": {"about": "The lowest form at the interface, relaxed in r²SCAN, in Å, from the guest outwards. The interface is normal to z.", "cell": [[-8.948, 8.436, 0.0], [-5.965, -12.655, 0.0], [-0.541, -0.177, 22.971]], "atoms": "Cl 0.00 0.00 0.00; Si -0.05 -0.07 2.11; Ru 2.36 -0.20 -0.46; Al 0.91 2.17 -0.77; Al 0.98 -2.42 -0.72; Al 0.96 -0.12 -2.76; C 1.22 1.19 2.46; Al -2.15 2.02 -0.77; C 0.49 -1.79 2.44; C -1.78 0.30 2.51; Al -2.20 -2.39 -0.62; Ru -0.59 1.99 -2.74; Al -2.11 -0.12 -2.72; Si 0.66 2.88 1.77; Si 2.93 0.66 1.73; Ru -3.43 -0.15 -0.54; Si -2.30 1.96 1.78; Ru -0.60 -2.27 -2.63; Si 2.24 -2.12 1.74; Si -0.81 -3.01 1.83; Si -3.05 -0.91 1.75; Ru 2.39 2.02 -2.65; C -1.05 3.23 2.45; Ru -0.78 4.10 -0.51; Ru 2.39 -2.25 -2.70; Al 3.84 1.98 -0.61; C -2.53 -2.61 2.43; C 3.50 -0.97 2.49; Ru -0.59 -4.42 -0.09; Al 3.94 -2.17 -0.72; Si 1.24 1.16 4.35; Al 3.90 -0.10 -2.60; Si -1.77 0.30 4.38; Si 0.49 -1.82 4.34; Ru 2.26 4.20 -0.09; Ru -0.59 -0.13 -4.75; Ru -3.59 2.00 -2.73; Al 0.86 4.13 -2.65; Ru -3.55 -2.24 -2.73; Ru 2.46 -4.36 -0.26; C 1.99 4.09 2.33; Al 0.91 -4.37 -2.61; C 4.19 1.94 2.40; C -0.50 1.56 4.98; C -4.04 2.37 2.38; C 1.74 -0.55 4.94; Al 0.91 1.99 -4.79; C 2.73 -3.88 2.29; C -0.25 -4.74 2.33; C -1.24 -1.41 4.96; Ru 2.43 -0.11 -4.77; Al -2.08 4.11 -2.74; Al 0.89 -2.22 -4.80; Ru 5.37 -0.08 -0.42; C -4.75 -0.56 2.52; Si -1.47 4.92 1.71; Al -5.02 2.00 -0.69; Ru -3.55 4.16 -0.55; Si -1.02 3.24 4.32; Al -4.98 -2.22 -0.69; Si 3.77 3.62 1.73; Al -2.08 -4.37 -2.64; Al -2.09 2.00 -4.82; Si -2.51 -2.64 4.31; Si 3.48 -0.98 4.33; Si -3.76 -3.87 1.71; Si -5.29 1.04 1.74; Si 5.23 -1.29 1.75; Si 1.49 -5.21 1.76; Al -2.08 -2.22 -4.81; Al -5.05 -0.12 -2.65; Ru -3.68 -4.38 -0.61; Ru -3.59 -0.11 -4.79; C 2.50 2.40 4.94; C -3.50 0.71 4.96; C 0.99 -3.53 4.90; Al 3.86 4.13 -2.59; Si 2.00 4.08 4.28; Si -4.46 4.07 1.67; Si 1.50 5.82 1.80; Al 0.74 6.21 -0.70; Ru 5.35 2.07 -2.64; Si 4.21 1.95 4.29; Si -4.00 2.39 4.28; Si 5.91 1.42 1.76; Ru -0.58 4.13 -4.80; Al 3.88 -4.33 -2.64; Si 2.73 -3.93 4.25; Si -0.27 -4.77 4.28; Si -1.53 -5.99 1.76; Ru 5.39 -2.21 -2.72; Ru -6.44 -0.17 -0.35; Ru -0.59 -4.34 -4.74; Si -4.74 -0.56 4.35; Al 3.89 2.02 -4.78; Si -6.02 -1.73 1.78; Al 3.88 -2.22 -4.80; Al 0.99 -6.47 -0.67; C -0.24 6.20 2.41; C 0.26 4.49 4.91; C -3.23 5.38 2.33; Al -2.05 6.34 -0.68; C -2.76 3.66 4.91; Ru 2.38 4.11 -4.75; Al -2.15 -6.43 -0.73; Ru -0.62 6.23 -2.75; C -1.99 -4.34 4.91; C 4.73 0.27 4.95; C 3.97 -2.69 4.91; Ru 2.39 -4.33 -4.77; C -3.23 -5.58 2.42; C -4.23 -2.25 4.96; Al 0.91 -0.11 -6.85; C -5.48 -3.46 2.40; Ru -0.58 -6.44 -2.63; Si -0.49 1.55 6.85; Si 1.74 -0.56 6.83; Si -1.24 -1.41 6.84; Ru 2.36 6.18 -2.68; Al 6.83 2.05 -0.65; Ru 5.37 -0.09 -4.74; Al -2.08 -0.10 -6.87; Ru -0.58 2.01 -6.90; Ru -3.59 4.12 -4.80; Ru -0.59 -2.22 -6.90; Al -5.08 2.00 -4.81; Al -5.07 -2.21 -4.81; Ru 2.40 -6.43 -2.66; Ru -3.57 -4.33 -4.79; Ru -6.57 -2.19 -2.68; C 0.01 -0.15 7.46; Ru 2.37 2.00 -6.87; Si -0.25 6.19 4.29; C 1.95 -6.89 2.42; Si -3.23 5.35 4.25; Ru 2.39 -2.22 -6.90; Si 2.50 2.38 6.84; Si -3.48 0.71 6.83; Si 0.99 -3.54 6.81; Si -3.24 -5.61 4.29; Si -5.48 -3.49 4.29; Al 3.89 -0.09 -6.87; C 3.25 5.33 4.86; Al 0.90 6.23 -4.82; Ru -3.56 2.00 -6.89; C -2.23 1.97 7.43; C 5.46 3.23 4.89; C 0.78 2.81 7.47; Al 0.90 -6.43 -4.77; C 3.00 0.67 7.45; Al 0.89 4.13 -6.87; C 2.23 -2.26 7.42; C -2.97 -0.98 7.46; C -0.96 -7.72 2.25; Ru -3.58 -2.21 -6.92; C 0.23 -6.47 4.87; C 3.21 -5.63 4.89; C -0.74 -3.12 7.47; Si -0.76 7.90 1.75; C -6.49 -0.15 4.93; Al -2.09 6.23 -4.83; Si 0.26 4.48 6.82; Al 0.89 -4.32 -6.88; Si -2.75 3.65 6.80; Ru 5.38 4.14 -4.73; Al -2.09 -6.43 -4.77; Al -2.09 4.12 -6.88; Si 4.74 0.27 6.83; Si 3.98 -2.69 6.80; Si -1.99 -4.37 6.81; Si -4.22 -2.25 6.84; Si 1.97 -6.90 4.29; Al -2.08 -4.31 -6.88; Ru -0.57 8.37 -0.59; Si 0.87 -8.24 1.65; C -1.98 6.58 4.95; Ru -0.67 -8.46 -0.24; Al -5.09 -0.09 -6.90; Al 6.85 2.02 -4.78; Al 0.88 8.33 -2.74; Al 3.88 4.12 -6.85; Si -0.98 -7.75 4.23; Al 0.91 -8.53 -2.56; Ru 5.38 2.02 -6.87; C 1.00 7.46 4.92; C -2.45 8.27 2.53; Ru -0.57 -0.13 -8.97; Ru 5.36 -2.21 -6.90; Al 3.87 -4.33 -6.90; C -1.48 4.89 7.45; Al -2.12 8.38 -2.64; C 3.74 3.64 7.43; C -5.22 1.10 7.44; C 1.49 -5.23 7.42; C 5.22 -1.44 7.44; Si 3.24 5.32 6.78; C -3.71 -3.95 7.45; Al 0.87 2.02 -9.01; Ru 2.38 -0.12 -8.97; Si 5.47 3.21 6.79; Al 0.92 -2.22 -8.99; Ru -0.59 6.24 -6.91; Si 0.00 -0.14 9.33; Si 0.24 -6.48 6.78; Si -6.46 -0.16 6.81; Si 3.22 -5.64 6.80; Al -2.03 2.02 -8.97; Ru -0.62 -6.42 -6.87; C 1.52 5.74 7.41; Al -2.10 -2.20 -9.03; C -4.49 4.06 7.42; Ru 2.40 6.24 -6.92; Ru -0.61 8.34 -4.79; C 5.98 1.53 7.42; Si -2.47 8.29 4.36; C -1.49 -6.06 7.40; Si -1.98 6.58 6.83; Ru -3.56 -0.10 -9.02; Ru 2.37 -6.43 -6.88; C -5.96 -1.84 7.45; Ru -6.55 -2.19 -6.90; Si -2.24 1.98 9.32; Si 0.77 2.78 9.38; Si 2.25 -2.28 9.30; Si -2.95 -0.97 9.34; Si 3.02 0.67 9.36; Al 3.81 2.01 -8.90; Ru -0.61 4.16 -8.99; Si -0.72 -3.18 9.38; Ru -0.61 -4.29 -9.02; Al 3.88 -2.21 -8.98; Ru 2.38 -8.53 -4.74; C 1.28 1.07 9.93; C -1.72 0.31 9.98; Ru 2.37 4.13 -8.95; Si 1.00 7.45 6.81; C 0.47 -1.85 10.02; C 1.19 -9.91 2.43; Ru 2.38 -4.34 -9.04; Al -5.03 2.02 -8.89; Ru 5.37 -0.07 -8.99; C -0.95 3.18 9.97; Ru -3.57 4.13 -8.98; Al -5.05 -2.20 -9.02; Ru -3.56 -4.31 -9.04; C -2.49 -2.68 9.98; Si -1.48 4.86 9.36; C 3.51 -1.07 10.01; Si 3.78 3.62 9.33; Si -5.21 1.11 9.36; Si -3.73 -3.97 9.33; Si 1.49 -5.27 9.33; Si 5.26 -1.46 9.35; C -1.23 9.55 4.96; Si 1.22 -9.87 4.30; C -0.72 7.86 7.44; Al 0.90 8.35 -6.89; C -3.98 2.38 9.90; C 4.27 1.93 9.90; Al 0.90 -8.53 -6.87; Al 0.94 -0.09 -10.95; Al 0.81 -6.41 -8.92; Al -2.09 8.35 -6.88; C -4.69 -0.63 9.97; Al 0.92 6.25 -9.05; C 2.69 -3.96 9.95; C 2.05 4.08 10.06; C 0.75 -8.18 7.40; Si 1.51 5.76 9.31; C -0.23 -4.89 9.94; Si -4.49 4.06 9.31; Al -2.11 6.26 -8.97; Al -1.99 -0.02 -10.99; Si 5.99 1.53 9.33; Si -1.49 -6.11 9.30; Ru 5.37 4.10 -8.98; Si -5.97 -1.84 9.34; Al -2.07 -6.43 -9.04; Ru -0.65 2.05 -11.15; Ru -0.62 -2.19 -11.23; Al 6.91 2.02 -8.97; Ru 2.35 1.99 -11.10; Al 3.85 -0.13 -10.97; C -0.23 6.15 9.90; Ru 2.40 -2.26 -11.24; C -3.23 5.26 9.96; Al 0.85 4.10 -10.99; Ru -3.58 2.10 -11.03; Si -1.23 9.55 6.82; Al 0.84 -4.30 -11.03; C -3.21 -5.63 9.96; C -5.45 -3.53 10.01; Al -2.11 4.17 -11.04; Ru -3.51 -2.15 -11.35; Al -2.10 -4.40 -11.05; Al -4.98 -0.10 -11.06; Si -0.74 7.85 9.33; C 2.01 -6.94 9.92; Ru -0.58 8.34 -9.02; Ru 5.20 2.03 -10.97; Al 3.84 4.14 -10.95; Si 0.77 -8.16 9.28; Al 3.87 -4.32 -11.05; Ru 5.43 -2.18 -11.08; Ru 2.37 -8.48 -9.06; C -0.96 -7.78 9.92; Ru -0.54 6.27 -11.17; Ru -0.46 -6.45 -11.15; Ru 2.43 -6.53 -10.96; Ru 2.44 6.14 -11.21; Ru -6.58 -2.12 -11.10; C -2.45 8.27 9.88; Al 0.94 8.38 -11.01; Al -2.08 8.40 -11.04; C 1.26 -9.85 9.93; Al 0.80 -8.63 -11.11"}, "notes_on_the_results": {"doubts": ["In r²SCAN, at the interface, the cell without the guest is magnetic, which may be an artefact."]}, "run_times": ["relaxations with the learned potential PET-MAD, which propose the guest's sites, 3 runs (128 to 316 atoms): 54 to 1,187 s each on 16 vCPUs (AMD EPYC, Intel Xeon).", "r²SCAN relaxation, 2 runs (128 atoms): 93 to 274 s each on 8 vCPUs (AMD EPYC).", "r²SCAN single point, with a search for lower electronic states, in the DFT code (128 atoms): 162 s on 16 vCPUs (AMD EPYC).", "r²SCAN single point, with a search for lower electronic states, in the DFT code, 16 runs (128 to 316 atoms): 33 to 324 s each on one H200.", "PBEsol stresses of the perfect crystal, for its lattice, in the DFT code (2 atoms): 5 s on 16 vCPUs (AMD EPYC).", "PBEsol single point, with a search for lower electronic states, in the DFT code, 2 runs (128 atoms): 22 to 23 s each on one H100.", "RPBE stresses of the perfect crystal, for its lattice, in the DFT code (2 atoms): 5 s on 16 vCPUs (AMD EPYC).", "RPBE single point, with a search for lower electronic states, in the DFT code, 6 runs (128 to 316 atoms): 18 to 44 s each on one H200.", "RPBE single point, with a search for lower electronic states, in the DFT code (128 atoms): 21 s on one H100.", "r²SCAN relaxation, 9 runs (316 atoms): 16 to 79 s each on one H200.", "r²SCAN relaxation, 14 runs (316 atoms): 201 to 519 s each on 16 vCPUs (AMD EPYC, Intel Xeon).", "PBEsol single point, with a search for lower electronic states, in the DFT code, 5 runs (316 atoms): 36 to 43 s each on one H200."]}